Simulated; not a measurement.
{"step": "Si2H6* → SiH3SiH2* + H*", "covered_by": "Si*, 20 in the cell, or 12.6 a nm²", "face": "MnP-type RhSi(011)", "about": "Part of a network of reactions for the thermal atomic layer deposition of RhSi on itself. The slab was cut from the crystal at rev-vdW-DF2's lattice (a = 5.570, b = 3.107, c = 6.393 Å), and is 7.0 Å thick, with its lowest 50% of atoms held and Si outermost. In rev-vdW-DF2 it had the lowest surface energy of 38 endings of 9 low-index faces that aren't polar, each in its smallest cell, at chemical potentials midway between those of the film's equilibria with its two neighbouring solids. In rev-vdW-DF2's tests of this slab with Cl, CO and an adatom, a finer k-mesh than the energies' moved an energy of adsorption by up to 0.02 eV (1.2%), and more held layers by 0.05 eV (3.8%), where the percentages are of those energies' mean size. The film is taken to be this form of the crystal, though it may grow in another, or be amorphous.", "method": "Plane-wave PAW DFT in our DFT code. rev-vdW-DF2 made the structures and vibrations, from starts that learned potentials proposed, and r²SCAN+rVV10, optB88-vdW and RPBE are single points on those structures. optB88-vdW is close kin to rev-vdW-DF2, so their agreement shows little. RPBE has no dispersion, so it binds large fragments too weakly, to the slab and to each other. A star marks what is adsorbed. Energies are electronic, with no zero-point energy unless they say so. PET-MAD ran with D3 dispersion. The slab is Rh48Si48, with its lowest 48 atoms held, in a cell of 1.58 nm² by 27.5 Å, with a dipole correction. Its k-mesh is 2×2 shifted for structures and 2×2 shifted for energies, which are extrapolated from a Gaussian smearing of 0.2 eV. Each energy had a search for lower electronic states. rev-vdW-DF2's also tested for a magnet, and the other methods have spin only where it found one. In a bond or a structure the slab's atoms are marked (s) and the layer's (l), and z is from the slab's highest atom under the layer alone. Atoms count as bonded within 1.22 times the sum of their covalent radii plus 0.1 Å, and hollows of different stacking aren't told apart. Wavenumbers are with the slab held still, so by the reduced mass the stretch of a bond to one of its atoms is too low, by up to about half where that atom is much the lighter. The layer is held still too, so the stretch of a heavy atom's bond to one of its light atoms can be several times too low. The layer serves as the surface. Its atoms stay near their places in the lowest arrangement found in which all touch the slab, and none of the slab's moves by over about 1.8 Å. Each energy is taken against that layer alone. Whatever the equation names is added to the whole layer. Whether such a layer would form, or last at a process's temperature, isn't tested here. Each reactant and product is at its lowest found, in a cell of its own with the whole layer. But Si2H6* was sought by landing the free molecule, so a lower form may lie behind a barrier. A path may pass through such a form, and the values still count from the given one.", "the_layer_alone_in_rev-vdW-DF2": {"copies_by_their_bonds": {"Si to 2 Rh and 1 Si": 8, "Si to 1 Rh and 1 Si": 7, "Si to 1 Si": 3, "Si to 2 Rh": 1, "Si to 1 Rh and 2 Si": 1}, "contacts_of_bonding_length_between_copies": {"Si–Si": 27}}, "search": "The learned potential PET-MAD began 18 scans and 40 guesses with the bonds half made, and refined the lowest. DFT tried 3 of its lowest paths, and a lower one may exist. Moves between sites are taken to be faster than the step.", "known_errors": ["Against 15 barriers of small molecules on Ru, Rh, Ir and NiAl, derived from measurements (three are those of functionals that match molecular beams, one of them RPBE), the mean absolute error was 0.41 eV (46% of the mean size) in rev-vdW-DF2, 0.50 (55%) in r²SCAN+rVV10, 0.35 (39%) in optB88-vdW and 0.16 (18%) in RPBE. On average rev-vdW-DF2 put the 7 from the gas 0.56 eV (77%) too low, the 5 splittings on the surface 0.29 eV (31%) too low and the 3 recombinations 0.28 eV (22%) too high. In rev-vdW-DF2, 29 differences between them of over 0.2 eV (0.87 on average) were 58% off, and 86% had the right sign. So rev-vdW-DF2 missed our pass mark (0.2 eV and 25%, with differences under 50% off and 85% right in sign). RPBE met it. Trends between faces are barely tested. No measured case had a halogen, a precursor or a large ligand, or was on Mo or a silicide.", "That check is of clean faces. Among spectators only two values were checked, water's binding among O on Ru and CO's barrier to burning among O on Rh (with 0.44 of a layer, against the measured 0.5), and the mean absolute error was 0.18 eV (20% of the mean size) in rev-vdW-DF2, 0.33 (37%) in r²SCAN+rVV10, 0.18 (21%) in optB88-vdW and 0.27 (30%) in RPBE. These are too few for a pass.", "A lower arrangement may exist. A fragment that is no step's reactant has seldom had such a start.", "Of 161 random states and tops on covered faces, a search twice as long from another seed found one lower by over 0.1 eV for 29 (18%), by 1.12 eV at most, and only a higher one for 25. It found one for 1 of the 2 that had none.", "In 14 random cases with no spin in the narrower cells, VASP's r²SCAN+rVV10 gave the saddles' heights over their two ends within 0.008 eV of this program's on average (1.0% of their mean size), and 0.04 eV at worst."], "outcome": "The top is a saddle that was converged on DFT's forces, with a negative curvature along its mode. DFT relaxations from its two sides gave the structures before and after it. Those could stop at 0.05 eV/Å, so either may be a shelf and no true minimum.", "top_above_the_reactants_eV": {"covered": {"rev-vdW-DF2": 0.34, "r²SCAN+rVV10": 0.28, "optB88-vdW": 0.4, "RPBE": 0.38, "range": "0.12 eV, 34% of their mean size (0.12 eV without RPBE)"}, "clean": {"rev-vdW-DF2": 0.34, "r²SCAN+rVV10": 0.38, "optB88-vdW": 0.32, "RPBE": 0.35}}, "top_above_the_free_molecule_eV": {"covered": {"rev-vdW-DF2": -0.1, "r²SCAN+rVV10": -0.15, "optB88-vdW": -0.12, "RPBE": 0.61, "range": "0.76 eV, 310% of their mean size (0.05 eV without RPBE)", "signs": "differ, but only by RPBE's"}, "clean": {"rev-vdW-DF2": -0.94, "r²SCAN+rVV10": -1.07, "optB88-vdW": -0.76, "RPBE": 0.11}}, "top_above_the_products_eV": {"covered": {"rev-vdW-DF2": 1.11, "r²SCAN+rVV10": 1.28, "optB88-vdW": 1.15, "RPBE": 1.16, "range": "0.17 eV, 14% of their mean size (0.17 eV without RPBE)"}, "clean": {"rev-vdW-DF2": 1.0, "r²SCAN+rVV10": 1.16, "optB88-vdW": 1.06, "RPBE": 1.12}}, "reaction_energy_eV": {"covered": {"rev-vdW-DF2": -0.78, "r²SCAN+rVV10": -1.0, "optB88-vdW": -0.75, "RPBE": -0.78, "range": "0.25 eV, 30% of their mean size (0.25 eV without RPBE)", "signs": "agree"}}, "rise_of_the_top_from_the_clean_face_eV": {"rev-vdW-DF2": 0.84, "r²SCAN+rVV10": 0.93, "optB88-vdW": 0.64, "RPBE": 0.5, "range": "0.43 eV, 59% of their mean size (0.29 eV without RPBE)", "signs": "agree"}, "rates": {"about": "By transition-state theory, at kT/h over the highest in free energy of the top and the two sides, with no tunnelling, diffusion or count of equivalent paths. Where two fragments meet, a constant is per site, and is to be multiplied by both coverages. The adsorbate's atoms vibrate harmonically on a rigid slab, with imaginary modes and those under 50 cm⁻¹ raised to that, which understates the entropy of what is loosely bound. They leave out the layer's own vibrations and the entropy of its arrangements.", "°C": [200, 300, 400], "forward": {"rev-vdW-DF2_zero_point_change_to_the_top_eV": -0.07, "rev-vdW-DF2_prefactor_over_the_top_at_300_°C_per_s": "2.7e+11", "log10_rate_constant_per_s": {"rev-vdW-DF2": [8.6, 9.1, 9.4], "r²SCAN+rVV10": [9.2, 9.6, 9.9], "optB88-vdW": [7.9, 8.5, 8.9], "RPBE": [8.1, 8.7, 9.1], "range": [1.3, 1.1, 1.0], "range_without_RPBE": [1.3, 1.1, 1.0]}}, "backward": {"rev-vdW-DF2_zero_point_change_to_the_top_eV": -0.06, "rev-vdW-DF2_prefactor_over_the_top_at_300_°C_per_s": "2.7e+12", "log10_rate_constant_per_s": {"rev-vdW-DF2": [1.1, 3.1, 4.5], "r²SCAN+rVV10": [-0.6, 1.7, 3.3], "optB88-vdW": [0.8, 2.8, 4.3], "RPBE": [0.6, 2.7, 4.2], "range": [1.7, 1.4, 1.2], "range_without_RPBE": [1.7, 1.4, 1.2]}}, "from_the_gas": {"about": "Of an ideal gas that is trapped at every collision, and then either leaves or takes this step, on 15 sites a nm².", "collisions_per_site_and_s_at_10_Pa": [10000.0, 9300.0, 8600.0], "log10_chance_per_collision": {"rev-vdW-DF2": [-2.2, -2.3, -2.4], "r²SCAN+rVV10": [-1.8, -2.0, -2.1], "optB88-vdW": [-2.0, -2.2, -2.3], "RPBE": [-9.8, -8.6, -7.7], "range": [8.0, 6.6, 5.6], "range_without_RPBE": [0.4, 0.3, 0.3]}}}, "in_rev-vdW-DF2": {"apart": {"Si2H6*": "no bond to the slab", "H*": "H to 1 Si", "SiH3SiH2*": "Si to 1 Si"}, "along_the_path": {"before": {"eV_against_the_top_on_the_structures_mesh": -0.34, "parting_Si1–H3_Å": 1.5, "bonded": "no bond to the slab"}, "top": {"eV_against_the_top_on_the_structures_mesh": 0.0, "parting_Si1–H3_Å": 1.68, "bonded": "Si to 1 Si; H to 1 Si"}, "after": {"eV_against_the_top_on_the_structures_mesh": -0.64, "parting_Si1–H3_Å": 2.88, "bonded": "Si to 1 Si; H to 1 Si"}}, "at_the_top": {"bonds_to_the_slab_Å": {"Si1–Si(l)": [2.73], "H3–Si(l)": [1.75]}, "own_bonds_Å": {"Si1–H2": 1.51, "Si1–H3": 1.68, "Si1–H4": 1.51, "Si1–Si5": 2.35, "Si5–H6": 1.5, "Si5–H7": 1.5, "Si5–H8": 1.49}, "bader_charge_e": -0.2, "bader_charges_e": {"Si1": 1.55, "H2": -0.63, "H3": -0.56, "H4": -0.62, "Si5": 1.99, "H6": -0.64, "H7": -0.65, "H8": -0.65}, "work_function_eV": {"the_layer_alone": 4.66, "with_it": 4.59}, "wavenumbers_cm-1": "222i 36 45 94 152 167 325 346 410 471 534 566 619 789 856 900 911 930 1265 2053 2065 2126 2141 2153", "structure_Å": "Si1 0.00 0.00 3.76; H2 1.42 -0.22 4.21; H3 -0.74 -0.22 2.27; H4 -0.71 -1.24 4.24; Si5 -0.96 1.92 4.71; H6 -1.27 1.70 6.16; H7 -2.23 2.26 4.00; H8 -0.01 3.07 4.58; Si(l) 1.38 1.10 1.68; Si(l) -1.87 0.22 1.01"}}, "notes": ["Si2H6* is bound differently on the clean face (Si to 2 Rh and 1 Si (×2); H to 1 Rh (×2)), so the two faces' values are of unlike states.", "Si2H6* is taken as it lands from the gas, with no full bond from its Si to the slab. A form with one may be much lower, and may be the one in which it lands on another face.", "The two faces' tops are bound in unlike ways, so their difference includes a change of path.", "In RPBE the reactant lies above the free molecule at this structure, so barriers and rates from that state mean little there."], "doubts": ["Some of these results are doubtful; see the notes after them."], "notes_on_the_results": {"doubts": ["In rev-vdW-DF2 4 of 6 starts of Si2H6* on the clean face didn't stay as they were. The lowest of those became SiH3SiH2* + H*, 0.06 eV above the given state, which may be short-lived."]}, "run_times": ["a search for a fragment's layers with the learned potential PET-MAD (132 atoms): 6,828 s on 16 vCPUs (AMD EPYC).", "anneals by molecular dynamics, and relaxations with a learned potential, and not DFT (116 atoms): 104 s on one shared H100.", "relaxations with a learned potential, and not DFT (116 atoms): 1 s on one shared H100.", "rev-vdW-DF2 relaxation of a slab in our DFT code, 4 runs (116 atoms): 104 to 206 s each on 16 vCPUs (AMD EPYC).", "rev-vdW-DF2 single point on a slab in our DFT code, with a search for lower electronic states, 4 runs (116 to 124 atoms): 54 to 609 s each on 16 vCPUs (AMD EPYC, Intel Xeon).", "a search for a fragment's poses with the learned potential PET-MAD (124 atoms): 293 s on 16 vCPUs (Intel Xeon).", "a search for a step's saddles with the learned potential PET-MAD (124 atoms): 1,168 s on 16 vCPUs (AMD EPYC).", "rev-vdW-DF2 search for a saddle and its ends in our DFT code, with the learned potential PET-MAD choosing the steps (124 atoms): 1,740 s on 16 vCPUs (Intel Xeon).", "r²SCAN+rVV10 single point on a slab in our DFT code, with a search for lower electronic states, 2 runs (116 to 124 atoms): 153 to 235 s each on 16 vCPUs (AMD EPYC, Intel Xeon).", "optB88-vdW single point on a slab in our DFT code, with a search for lower electronic states, 2 runs (116 to 124 atoms): 109 to 231 s each on 16 vCPUs (Intel Xeon).", "RPBE single point on a slab in our DFT code, with a search for lower electronic states, 2 runs (116 to 124 atoms): 56 s each on 16 vCPUs (Intel Xeon).", "rev-vdW-DF2 force constants of an adsorbate by finite differences in our DFT code, 2 runs (124 atoms): 1,666 to 1,963 s each on 16 vCPUs (Intel Xeon)."]}